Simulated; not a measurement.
{"material": "Hf0.5Zr0.5O2 with Ba on 3.12% of the cation sites and compensating vacancies on 1.56% of the O sites, as a (001) film at +1% biaxial strain", "wanted": "its permittivity, stiffness and piezoelectric constants", "series": ["Hf0.5Zr0.5O2 with 1 X on cation sites and 1 anion vacancy, in a cell of 32 formula units, as a (001) film at +1% strain: the element X changes", "Hf0.5Zr0.5O2 with 1 Ba on cation sites and 1 anion vacancy, in a cell of 32 formula units, as a (001) film: the strain changes", "Fluorite oxides with 1 Ba on cation sites and 1 anion vacancy, in a cell of 32 formula units, as a (001) film at +1% strain: the host changes"], "method": "Plane-wave PAW DFT in our DFT code, at 0 K, in a neutral periodic cell of 32 formula units, Zr16Hf15BaO63, with a smooth cutoff centred at 570 eV (510 in HSE06). Structures were searched with the learned potential PET-MAD, and relaxed on the forces of r²SCAN+rVV10. The cations are in one fixed quasi-random arrangement. Vacancies and guest anions are on the lowest sites that a search of each stress-free phase found. The search for the tetragonal phase leans against forms in which Hf and Zr lose their eighth bond, so such a form can lie lower. The film is a bulk cell with no surfaces, whose plane is held at this strain from the same composition's stress-free polar phase (positive is tensile). It can stretch and shear out of that plane. The other phases are clamped to that plane, each in the lowest of the orientations that fit it best. One that wasn't found may last in an orientation that fits less well. Values in r²SCAN, PBEsol and LDA are each relaxed again in that functional, on its own lattice. Gaps are between the last filled and the first empty level on four k-points that include Γ, after a search for lower electronic states, and HSE06's are on the r²SCAN+rVV10 structures. Optical permittivities and Born charges are by perturbation theory, on k-points that our DFT code refines. The ions' harmonic response, the stiffness and the Berry phases are by finite differences on the k-point (¼, ¼, ¼).", "definitions": "Permittivities are relative and at fixed strain, stiffnesses are at fixed field, and piezoelectric constants are the proper ones. All are those of one domain, with no part from moving walls, hopping defects or a change of phase. Axes 1, 2 and 3 are x, y and z, which lie along or near each cell's a, b and c. In the polar phase a is the long axis, and c points along the polarisation as counted from the fluorite structure. The tetragonal phase has a cell like the fluorite's, and its fourfold axis is that of its largest shift, which is usually a. d33f is along the normal of the film, with the plane across it clamped. A mean is a third of the trace. Stiffnesses are the slopes of the stress in the strained state, and C13 is that of σ3. The effective polar frequency is that at which one vibration with all the Born charges' strength would give the ions' part of the permittivity. The shifts are means along axis 3, for a field or a strain along it, and linearity is tested only there. Coordinations are Hoppe's effective ones.", "known_errors": ["Mean errors of r²SCAN+rVV10 against measurements at room temperature, with marks that were set beforehand: monoclinic and polar fluorites' static permittivity, 17% on 4 values (mark 25%); bulk yttria-stabilised zirconia's static permittivity, 21% on 4 values (mark 20%) and 44% on 1 change with doping, which misses; doped tetragonal and cubic films' static permittivity, 41% on 6 values (mark 25%), which misses; yttria-stabilised zirconia's optical permittivity, 9% on 1 value (mark 10%).", "For HfO2 and its alloys alone, the sizes were off by these amounts: static permittivity −31 to +145% (8 values).", "For ZrO2 and its alloys alone, the sizes were off by these amounts: static permittivity −11 to +27% (6 values); optical permittivity +9% (1 value).", "Laboratories differ by up to about half on these permittivities. Stiffnesses, piezoelectric constants, strained films and uncompensated vacancies weren't checked against measurements.", "Against denser k-meshes, in one or two doped cells, the semilocal permittivities, stiffnesses and e33 moved by 0.2% at most, and the shears' e by under 2%, but the one k-point splits tetragonal HfO2's two equal principal values by up to 6%.", "In 16 polar cells VASP, along our DFT code's patterns of shifts, differed on average by 2.9% in the ions' part of ε33, 3.7% in e33 and 0.6% in C33.", "In 3 doped hafnias, the standard deviation between two or three quasi-random arrangements was 0 to 2% in the monoclinic phase's mean static permittivity, 1 to 5% in the polar one's, 18 to 39% in the tetragonal one's and 7 to 43% in e33.", "In 5 doped zirconias, the standard deviation between two or three quasi-random arrangements was 0 to 1% in the monoclinic phase's mean static permittivity, 1 to 10% in the polar one's, 2 to 7% in the tetragonal one's and 3 to 32% in e33."], "doubts": ["Some of these results are doubtful; see the notes after them."], "phases": {"polar orthorhombic (Pca2₁)": {"mean_static_permittivity": {"r²SCAN+rVV10": 24.5, "r²SCAN": 25.5, "PBEsol": 25.9, "LDA": 24.1}, "static_permittivity_normal_to_the_film": {"r²SCAN+rVV10": 25.8, "r²SCAN": 26.9, "PBEsol": 26.7, "LDA": 24.9}, "static_permittivity_11_22_33": {"r²SCAN+rVV10": [21.4, 26.2, 25.8], "r²SCAN": [21.9, 27.6, 26.9], "PBEsol": [22.7, 28.2, 26.7], "LDA": [21.4, 26.1, 24.9]}, "mean_optical_permittivity": {"r²SCAN+rVV10": 4.87, "r²SCAN": 4.84, "PBEsol": 5.3, "LDA": 5.31}, "e33_C_per_m2": {"r²SCAN+rVV10": -1.8, "r²SCAN": -1.71, "PBEsol": -1.71, "LDA": -1.88}, "e31_C_per_m2": {"r²SCAN+rVV10": -2.18, "r²SCAN": -2.63, "PBEsol": -2.09, "LDA": -1.62}, "e32_C_per_m2": {"r²SCAN+rVV10": -1.91, "r²SCAN": -1.98, "PBEsol": -1.84, "LDA": -1.75}, "e15_C_per_m2": {"r²SCAN+rVV10": -0.4, "r²SCAN": -0.5, "PBEsol": -0.4, "LDA": -0.29}, "e24_C_per_m2": {"r²SCAN+rVV10": 0.52, "r²SCAN": 0.49, "PBEsol": 0.56, "LDA": 0.59}, "d33f_pm_per_V": {"r²SCAN+rVV10": -5.14, "r²SCAN": -4.86, "PBEsol": -5.09, "LDA": -5.43}, "C11_C22_C33_GPa": {"r²SCAN+rVV10": [319, 356, 352], "r²SCAN": [283, 353, 354], "PBEsol": [309, 343, 339], "LDA": [355, 361, 348]}, "C23_C13_C12_GPa": {"r²SCAN+rVV10": [110, 91, 109], "r²SCAN": [110, 79, 94], "PBEsol": [109, 93, 109], "LDA": [116, 111, 130]}, "C44_C55_C66_GPa": {"r²SCAN+rVV10": [87, 79, 109], "r²SCAN": [84, 71, 103], "PBEsol": [81, 74, 103], "LDA": [86, 84, 114]}, "gap_eV": {"r²SCAN+rVV10": 4.24, "r²SCAN": 4.27, "PBEsol": 3.73, "LDA": 3.73, "HSE06": 5.32}, "lattice_constants_A": {"r²SCAN+rVV10": [5.325, 5.093, 5.06], "r²SCAN": [5.341, 5.105, 5.078], "PBEsol": [5.315, 5.088, 5.052], "LDA": [5.269, 5.049, 5.007]}, "what_explains_them_in_r²SCAN+rVV10": {"angles_deg": [90.0, 90.2, 90.0], "volume_per_cation_site_A3": 34.31, "density_g_per_cm3": 7.99, "by_element": {"Ba": {"coordination": 7.0, "bond_A": 2.606, "bader_charge_e": 1.53, "mean_born_charge_e": 2.84, "shift_against_O_pm_per_MV_per_cm": 0.56, "shift_against_O_pm_per_percent_of_strain": -1.99}, "Hf": {"coordination": 6.6, "bond_A": 2.135, "bader_charge_e": 2.73, "mean_born_charge_e": 5.24, "shift_against_O_pm_per_MV_per_cm": 0.87, "shift_against_O_pm_per_percent_of_strain": -1.21}, "Zr": {"coordination": 6.6, "bond_A": 2.15, "bader_charge_e": 2.68, "mean_born_charge_e": 5.3, "shift_against_O_pm_per_MV_per_cm": 0.91, "shift_against_O_pm_per_percent_of_strain": -1.29}, "O": {"coordination": 3.3, "bond_A": 2.143, "bader_charge_e": -1.36, "mean_born_charge_e": -2.64}}, "mean_stress_in_the_plane_GPa": 4.2, "anions'_mean_polar_shift_A": 0.279, "vacancies'_and_guest_anions'_sites": [{"what": "anion vacancy", "bonded_sites": ["Ba", "Hf", "Zr"], "nearest_dopant_A": 2.0}], "effective_polar_frequency_per_cm": 291, "ions'_part_of_the_permittivity_33": {"linear": 21.0, "between fields of ±1 MV/cm": 21.0}, "with_the_ions_clamped": {"e33_C_per_m2": 0.58, "C33_GPa": 415}, "ions'_part_of_e33_C_per_m2": {"linear": -2.38, "between strains of ±0.5%": -2.38}}}, "tetragonal (P4₂/nmc)": {"orientation": "It has its fourfold axis in the film's plane.", "static_permittivity_normal_to_the_film": {"r²SCAN+rVV10": 49.1, "r²SCAN": 43.3, "PBEsol": 56.8, "LDA": 38.0}, "static_permittivity's_principal_values": {"r²SCAN+rVV10": [24.4, 38.0, 55.7], "r²SCAN": [22.8, 35.3, 46.7], "PBEsol": [25.0, 38.0, 68.7], "LDA": [27.8, 38.1, 38.7]}, "mean_optical_permittivity": {"r²SCAN+rVV10": 4.84, "r²SCAN": 4.79, "PBEsol": 5.25, "LDA": 5.29}, "gap_eV": {"r²SCAN+rVV10": 4.58, "r²SCAN": 4.64, "PBEsol": 4.1, "LDA": 3.92, "HSE06": 5.72}, "lattice_constants_A": {"r²SCAN+rVV10": [5.325, 5.093, 5.1], "r²SCAN": [5.341, 5.105, 5.122], "PBEsol": [5.315, 5.088, 5.095], "LDA": [5.269, 5.049, 5.043]}, "share_of_Hf_and_Zr_with_eight_bonds_of_those_that_vacancies_allow": {"r²SCAN+rVV10": 0.41, "r²SCAN": 0.29, "PBEsol": 0.41, "LDA": 0.44}, "what_explains_them_in_r²SCAN+rVV10": {"angles_deg": [89.1, 90.3, 90.0], "volume_per_cation_site_A3": 34.57, "density_g_per_cm3": 7.929, "by_element": {"Ba": {"coordination": 8.2, "bond_A": 2.634, "bader_charge_e": 1.56, "mean_born_charge_e": 2.8, "shift_against_O_pm_per_MV_per_cm": 2.16}, "Hf": {"coordination": 6.2, "bond_A": 2.121, "bader_charge_e": 2.72, "mean_born_charge_e": 5.24, "shift_against_O_pm_per_MV_per_cm": 1.72}, "Zr": {"coordination": 6.4, "bond_A": 2.149, "bader_charge_e": 2.69, "mean_born_charge_e": 5.34, "shift_against_O_pm_per_MV_per_cm": 2.17}, "O": {"coordination": 3.2, "bond_A": 2.138, "bader_charge_e": -1.36, "mean_born_charge_e": -2.65}}, "mean_stress_in_the_plane_GPa": 3.8, "anions'_mean_tetragonal_shift_along_a_b_c_A": [0.26, 0.04, 0.06], "vacancies'_and_guest_anions'_sites": [{"what": "anion vacancy", "bonded_sites": ["Ba", "Hf", "Hf", "Hf"], "nearest_dopant_A": 2.4}], "effective_polar_frequency_per_cm": 219, "ions'_part_of_the_permittivity_33": {"linear": 44.2, "between fields of ±1 MV/cm": 45.0}}}, "monoclinic (P2₁/c)": {"orientation": "It has its long axis (when stress-free) along the film's normal and its twofold axis in the film's plane.", "mean_static_permittivity": {"r²SCAN+rVV10": 19.6, "r²SCAN": 20.2, "PBEsol": 20.6, "LDA": 19.4}, "static_permittivity_normal_to_the_film": {"r²SCAN+rVV10": 16.4, "r²SCAN": 17.1, "PBEsol": 17.2, "LDA": 16.1}, "static_permittivity's_principal_values": {"r²SCAN+rVV10": [16.0, 21.3, 21.5], "r²SCAN": [16.6, 21.6, 22.4], "PBEsol": [16.9, 22.4, 22.7], "LDA": [15.8, 21.0, 21.3]}, "mean_optical_permittivity": {"r²SCAN+rVV10": 4.75, "r²SCAN": 4.71, "PBEsol": 5.14, "LDA": 5.15}, "gap_eV": {"r²SCAN+rVV10": 4.28, "r²SCAN": 4.27, "PBEsol": 3.72, "LDA": 3.72, "HSE06": 5.38}, "lattice_constants_A": {"r²SCAN+rVV10": [5.325, 5.093, 5.234], "r²SCAN": [5.341, 5.105, 5.267], "PBEsol": [5.315, 5.088, 5.245], "LDA": [5.269, 5.049, 5.191]}, "what_explains_them_in_r²SCAN+rVV10": {"angles_deg": [98.7, 90.1, 90.0], "volume_per_cation_site_A3": 35.07, "density_g_per_cm3": 7.816, "by_element": {"Ba": {"bond_A": 2.561, "bader_charge_e": 1.54, "mean_born_charge_e": 2.87, "shift_against_O_pm_per_MV_per_cm": 0.59}, "Hf": {"coordination": 6.7, "bond_A": 2.132, "bader_charge_e": 2.72, "mean_born_charge_e": 5.17, "shift_against_O_pm_per_MV_per_cm": 0.47}, "Zr": {"coordination": 6.6, "bond_A": 2.147, "bader_charge_e": 2.68, "mean_born_charge_e": 5.23, "shift_against_O_pm_per_MV_per_cm": 0.49}, "O": {"coordination": 3.4, "bond_A": 2.141, "bader_charge_e": -1.35, "mean_born_charge_e": -2.6}}, "mean_stress_in_the_plane_GPa": 3.3, "vacancies'_and_guest_anions'_sites": [{"what": "anion vacancy", "bonded_sites": ["Ba", "Hf", "Zr"], "nearest_dopant_A": 2.1}], "effective_polar_frequency_per_cm": 330, "ions'_part_of_the_permittivity_33": {"linear": 11.9, "between fields of ±1 MV/cm": 11.9}}}}, "changes": {"from": "Hf0.5Zr0.5O2 with Ba on 3.12% of the cation sites and compensating vacancies on 1.56% of the O sites, as a (001) film at 0% biaxial strain", "the polar phase's static permittivity normal to the film": {"r²SCAN+rVV10": 0.9, "r²SCAN": 1.2, "PBEsol": 0.9, "LDA": 0.6, "methods_agree_on_the_sign": "yes"}, "the polar phase's e33, in C/m²": {"r²SCAN+rVV10": -0.29, "r²SCAN": -0.36, "PBEsol": -0.28, "LDA": -0.23, "methods_agree_on_the_sign": "yes"}, "the polar phase's d33 with its plane clamped, in pm/V": {"r²SCAN+rVV10": -0.97, "r²SCAN": -1.16, "PBEsol": -1.01, "LDA": -0.84, "methods_agree_on_the_sign": "yes"}, "the tetragonal phase's static permittivity normal to the film, with its fourfold axis in the film's plane": {"methods_agree_on_the_sign": "yes", "note": "In at least one method the other case's tetragonal cell is far from its pure phase."}, "the monoclinic phase's static permittivity normal to the film, with its long axis (when stress-free) along the film's normal and its twofold axis in the film's plane": {"r²SCAN+rVV10": 0.3, "r²SCAN": 0.6, "PBEsol": 0.5, "LDA": 0.3, "methods_agree_on_the_sign": "yes"}}, "r²SCAN+rVV10_structure_of_the_polar_phase": {"cell_A": [[10.649, 0.0, 0.0], [0.0, 10.186, 0.0], [-0.035, -0.009, 10.121]], "fractional_positions": {"Ba": "0.0084 0.0297 0.0130", "Hf": "0.9806 0.9891 0.5001; 0.0145 0.7549 0.2489; 0.9809 0.4971 0.5025; 0.0152 0.2608 0.7394; 0.7331 0.7581 0.5008; 0.7279 0.2547 0.4979; 0.5180 0.7558 0.7503; 0.5150 0.7562 0.2495; 0.4880 0.4941 0.9984; 0.4825 0.4920 0.4973; 0.5162 0.2570 0.7470; 0.2645 0.9856 0.2541; 0.2370 0.7530 0.9984; 0.2300 0.7575 0.5009; 0.2528 0.2630 0.9871", "Zr": "0.0128 0.7596 0.7548; 0.9840 0.4835 0.9979; 0.0088 0.2660 0.2713; 0.7674 0.9901 0.7484; 0.7621 0.9877 0.2514; 0.7398 0.7598 0.0020; 0.7643 0.4898 0.7507; 0.7627 0.4930 0.2484; 0.7275 0.2559 0.9992; 0.4849 0.9873 0.9990; 0.4818 0.9874 0.5017; 0.5114 0.2561 0.2499; 0.2638 0.9852 0.7536; 0.2657 0.4944 0.7447; 0.2628 0.4919 0.2463; 0.2356 0.2539 0.4969", "O": "0.8626 0.8529 0.8705; 0.8833 0.8540 0.6233; 0.8644 0.8550 0.3791; 0.8762 0.8394 0.1334; 0.9332 0.5859 0.8218; 0.8163 0.5917 0.5710; 0.9313 0.5880 0.3227; 0.8152 0.5808 0.0670; 0.8648 0.3489 0.8739; 0.8839 0.3582 0.6225; 0.8604 0.3563 0.3779; 0.8893 0.3458 0.1260; 0.9265 0.0956 0.7832; 0.8098 0.0846 0.5524; 0.9351 0.0862 0.3089; 0.7917 0.0928 0.0769; 0.6138 0.8912 0.8764; 0.6329 0.8894 0.6252; 0.6115 0.8888 0.3760; 0.6317 0.8904 0.1265; 0.6817 0.6563 0.8197; 0.5663 0.6559 0.5704; 0.6816 0.6571 0.3221; 0.5679 0.6563 0.0739; 0.6126 0.3930 0.8731; 0.6341 0.3898 0.6242; 0.6109 0.3917 0.3753; 0.6336 0.3909 0.1249; 0.6761 0.1564 0.8192; 0.5633 0.1561 0.5711; 0.6769 0.1579 0.3211; 0.5502 0.1608 0.0682; 0.3693 0.8517 0.8767; 0.3824 0.8536 0.6274; 0.3627 0.8514 0.3768; 0.3884 0.8580 0.1265; 0.4334 0.5920 0.8218; 0.3177 0.5915 0.5689; 0.4307 0.5880 0.3177; 0.3178 0.5853 0.0686; 0.3704 0.3587 0.8669; 0.3871 0.3551 0.6191; 0.3602 0.3562 0.3691; 0.3871 0.3577 0.1184; 0.4243 0.0950 0.8248; 0.3132 0.0880 0.5719; 0.4279 0.0882 0.3217; 0.2903 0.0874 0.0714; 0.1282 0.8790 0.8714; 0.1303 0.8949 0.6238; 0.1117 0.8909 0.3769; 0.1488 0.8666 0.1376; 0.1806 0.6499 0.8244; 0.0677 0.6572 0.5750; 0.1819 0.6535 0.3281; 0.0721 0.6393 0.0802; 0.1192 0.3880 0.8753; 0.1362 0.3908 0.6229; 0.1127 0.3986 0.3770; 0.1335 0.3513 0.1230; 0.1727 0.1523 0.8290; 0.0625 0.1639 0.5575; 0.1769 0.1544 0.3169"}}, "notes_on_the_results": {"doubts": ["In every method the tetragonal cell has distorted with the cell's own period, and only 29 to 44% of the Hf and Zr that could have eight bonds keep them. That can halve its permittivity."]}, "run_times": ["one phase's search with PET-MAD, and its r²SCAN+rVV10 relaxations in our DFT code, 3 runs (95 atoms): 437 to 1,236 s each on 4 vCPUs (AMD EPYC).", "one phase's search with PET-MAD, and its r²SCAN+rVV10 relaxations in our DFT code, 3 runs (95 atoms): 582 to 2,456 s each on 8 vCPUs (AMD EPYC).", "one phase's r²SCAN+rVV10 relaxations in our DFT code as a clamped film, with starts and steps from PET-MAD, 3 runs (95 atoms): 147 to 356 s each on 8 vCPUs (AMD EPYC).", "r²SCAN+rVV10 relaxations and responses to fields and strains, for 3 phases, in our DFT code (95 atoms): 3,513 s on 16 vCPUs (AMD EPYC).", "the phases relaxed again in r²SCAN, in our DFT code, with steps from PET-MAD (95 atoms): 341 s on 8 vCPUs (Intel Xeon).", "r²SCAN relaxations and responses to fields and strains, for 3 phases, in our DFT code (95 atoms): 1,620 s on 16 vCPUs (AMD EPYC).", "the phases relaxed again in PBEsol, in our DFT code, with steps from PET-MAD (95 atoms): 259 s on 8 vCPUs (Intel Xeon).", "PBEsol relaxations and responses to fields and strains, for 3 phases, in our DFT code (95 atoms): 1,151 s on 16 vCPUs (AMD EPYC).", "the phases relaxed again in LDA, in our DFT code, with steps from PET-MAD (95 atoms): 171 s on 8 vCPUs (AMD EPYC).", "LDA relaxations and responses to fields and strains, for 3 phases, in our DFT code (95 atoms): 1,062 s on 16 vCPUs (AMD EPYC).", "HSE06 single points in our DFT code, with a search for lower electronic states (95 atoms): 1,532 s on 16 vCPUs (Intel Xeon)."]}